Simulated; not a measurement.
{"formula": "PuRuSb", "space_group": "P-62m", "property": "orbital make-up of the electronic states", "method": {"name": "r²SCAN, with Löwdin's projections of the states", "program": "our DFT code", "known_error": "In our tests on 61 crystals, our DFT code and VASP agreed within 0.05 eV on a centre and 1 point on a share nine times in ten, but another choice of orbitals often changes a share by 10 to 60% of itself, and typically moves a centre by 0.1 eV, or by 0.3 for an early metal's d and 0.7 for a metal's p."}, "notes": ["Our DFT code projects the states on free atoms' orbitals, made orthogonal by Löwdin's method, and our own script averages over energy, so counts and shares are approximate.", "A shell's centre is the mean energy of the middle 80% of its filled states, over all its element's atoms, and its marks are the means around their 10% and 90% points. Its count includes its share of the bonds, so a formally empty shell has one too.", "Energies are from the Fermi level, and states are counted down to −12 eV, or −17 for Pu 6d, Sb 5s and Sb 5p. A shell may have gaps between its marks, so its centre is a mean and needn't be a level. Weight in a distant band can pull a mark far out, and the centre too.", "In reality the 5f states of Pu are much changed by spin–orbit coupling and by correlation, which are left out, so their figures are only a rough guide.", "Densities of states are of both spins, and are converged to about 5%, except beside narrow peaks and in dips. Those at the Fermi level are averaged over about 0.1 eV, so beside a steep edge they take in its tail.", "The rest of the states lies in shells that aren't named, such as most elements' outer s, or in no orbital, as between the atoms. Most metals' empty p shells aren't projected on, so their neighbours' counts and shares take in part of that weight.", "The d shell of Pu is wide enough to take in part of the neighbours' states, so its weight in the filled states and at the Fermi level can be too high.", "These states are calculated without spin–orbit coupling, which would split Sb 5p.", "The remaining notes are on the crystal's structure and ground state.", "A partly filled 5f shell has several states in r²SCAN, and a calculation can end in one that is up to 0.1 eV per atom above the lowest, with another gap and another ranking of the magnetic orders. In our tests, r²SCAN's volumes for metals with moments on plutonium ran from 6% too small to 10% too large.", "The ground state's moments on plutonium are the spins alone, without the orbital moments that spin–orbit coupling brings. The real moments on plutonium, and their order, may be quite different, and in many such metals they vanish.", "DFT can miss strong correlation in the 5f bands of plutonium, so the real states at the Fermi level may be quite different.", "The magnetic orders were compared without spin–orbit coupling, which is strong on Ru, and can change which is lowest.", "r²SCAN can give a metal moments that are too large, or that the real one lacks, and can choose the wrong order."], "caution": "The crystal's structure or ground state is in some doubt; see the notes after the results.", "structure": {"cell": {"a": 7.454, "c": 3.963}, "sites": [["Pu", "3f", 0.4071, 0, 0], ["Ru", "1a", 0, 0, 0], ["Ru", "2d", "1/3", "2/3", 0.5], ["Sb", "3g", 0.7411, 0, 0.5]], "relaxed_in": "r²SCAN", "starting_structure": "a guess, made by putting other elements into another crystal's structure, and relaxing or resizing it with learned potentials"}, "values": {"filled_shells": {"Pu 6d": {"electrons_per_atom": 2.5, "centre_eV": null, "lower_mark_eV": null, "upper_mark_eV": -0.7}, "Pu 5f": {"electrons_per_atom": 5.3, "centre_eV": -1.28, "lower_mark_eV": -2.3, "upper_mark_eV": -0.3}, "Ru 4d": {"electrons_per_atom": 7.4, "centre_eV": -2.17, "lower_mark_eV": -4.1, "upper_mark_eV": -0.8}, "Sb 5s": {"electrons_per_atom": 1.3, "centre_eV": -10.06, "lower_mark_eV": -11.2, "upper_mark_eV": -6.4}, "Sb 5p": {"electrons_per_atom": 3.1, "centre_eV": -3.59, "lower_mark_eV": -5.3, "upper_mark_eV": -0.9}}, "states_at_the_fermi_level_per_eV_per_atom": 0.83, "mean_states_per_eV_per_atom_in_ranges_from_the_fermi_level": {"−1.5 to 0 eV": 1.5, "−0.3 to 0 eV": 0.85, "0 to 0.3 eV": 1.4, "0 to 1.5 eV": 0.91}, "shares_at_the_fermi_level_percent": {"Pu 5f": 67, "Ru 4d": 17, "Pu 6d": 8, "Sb 5p": 6, "the rest": 2}, "states_at_the_fermi_level_per_eV_per_atom_of_its_element": {"Pu 6d": 0.19, "Pu 5f": 1.66, "Ru 4d": 0.41, "Sb 5s": 0.007, "Sb 5p": 0.15}}, "ground_state": {"method": "r²SCAN", "program": "our DFT code", "energy_above_hull_meV_per_atom": 86, "magnetic_order": "ferrimagnetic"}, "notes_on_the_results": {"notes": ["Part of Pu 6d lies far down, among the s bands, which pull its lower mark down to −8.4 eV, and can pull its centre too, which comes out at −3.04 eV, so neither is given as a value.", "Within 1.5 eV of the Fermi level the density of states, per eV and atom and averaged over about 0.1 eV, is highest (2.43) at −1.45 eV. It stays above half of that from −2.53 to −0.48 eV, which reaches beyond those 1.5 eV. Within 1.5 eV of the Fermi level it is lowest (0.57) at +0.80 eV.", "The remaining notes are on the crystal's structure and ground state.", "A distortion to a lower symmetry strains the crystal by up to 0.5% and shifts atoms by up to 0.02 Å, which is averaged out in the structure that is given.", "Spin–orbit coupling takes the ground state's density of states at the Fermi level from 0.83 to 1.06 per eV per atom. So large a change may come from a sharp peak, and is then unreliable."]}, "run_times": {"this_property": ["Our DFT code, r²SCAN single point with density of states (18 atoms, 6×6×6 k-mesh, 10×10×10 k-mesh for the density of states, spin-polarised): 46 min on 16 vCPUs (Intel Xeon)."]}}